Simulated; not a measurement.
{"formula": "Bi6SnTe10", "space_group": "R-3m", "property": "Bader charges", "method": {"name": "r²SCAN+rVV10, with Bader's analysis of the density", "program": "our DFT code", "known_error": "In our tests on over 100 crystals, our DFT code's and VASP's mean charges of an element differed by 0.01 e in the median, and by about 0.3 e at most, in perchlorates, where our DFT code's match a calculation with all the electrons."}, "notes": ["Sites are numbered by element in the order of the structure's list, and are given only where an element's atoms differ by 0.05 e or more.", "A Bader charge is not an oxidation state: in a salt it's usually smaller, and in an alloy it also counts how the atoms share the space.", "Our own script averages the atoms' charges, and gives any maximum of the density on a bond between two like atoms of a non-metal or metalloid to those atoms.", "The values leave out spin–orbit coupling.", "The remaining notes are on the crystal's structure and ground state.", "The ground state's band edges weren't searched for again with spin–orbit coupling, so its gap with that may be too wide. The ground state's two gaps alone don't show whether spin–orbit coupling has inverted the bands.", "Without spin–orbit coupling, the gap in r²SCAN+rVV10 of a compound of Pb, Bi or Po can be far wider than the real one, as it is in PbTe and Bi₂Te₃.", "With spin–orbit coupling a gap in r²SCAN+rVV10 is usually too narrow, unless the bands are inverted, so it needn't be nearer the real one than the gap without."], "structure": {"cell": {"a": 4.403, "c": 105.11}, "sites": [["Bi", "6c", 0, 0, 0.2356], ["Bi", "6c", 0, 0, 0.2961], ["Bi", "6c", 0, 0, 0.4698], ["Sn", "3a", 0, 0, 0], ["Te", "6c", 0, 0, 0.0534], ["Te", "6c", 0, 0, 0.1171], ["Te", "6c", 0, 0, 0.1806], ["Te", "6c", 0, 0, 0.351], ["Te", "6c", 0, 0, 0.4148]], "relaxed_in": "r²SCAN+rVV10", "starting_structure": "a guess, made by putting other elements into another crystal's structure, and relaxing or resizing it with learned potentials"}, "values": {"mean_charges_e": {"Bi": 0.77, "Sn": 0.72, "Te": -0.53}, "charges_of_unlike_sites_e": {"Te1": -0.43, "Te2": -0.67, "Te3": -0.44, "Te4": -0.68, "Te5": -0.44}, "mean_basin_volumes_Å3": {"Bi": 27.4, "Sn": 25.2, "Te": 39.9}}, "ground_state": {"method": "r²SCAN+rVV10", "program": "our DFT code", "energy_above_hull_meV_per_atom": 0, "magnetic_order": "none"}, "run_times": {"this_property": ["Our DFT code, r²SCAN+rVV10 single point with Bader charges (17 atoms, 100 k-points): 17 s on 16 vCPUs (AMD EPYC)."]}}